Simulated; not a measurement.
{"formula": "Mg2Pd2Au7", "space_group": "Immm", "property": "orbital make-up of the electronic states", "method": {"name": "r²SCAN, with Löwdin's projections of the states", "program": "our DFT code", "known_error": "In our tests on 61 crystals, our DFT code and VASP agreed within 0.05 eV on a centre and 1 point on a share nine times in ten, but another choice of orbitals often changes a share by 10 to 60% of itself, and typically moves a centre by 0.1 eV, or by 0.3 for an early metal's d and 0.7 for a metal's p."}, "notes": ["Our DFT code projects the states on free atoms' orbitals, made orthogonal by Löwdin's method, and our own script averages over energy, so counts and shares are approximate.", "A shell's centre is the mean energy of the middle 80% of its filled states, over all its element's atoms, and its marks are the means around their 10% and 90% points. Its count includes its share of the bonds, so a formally empty shell has one too.", "Energies are from the Fermi level, and states are counted down to −12 eV. A shell may have gaps between its marks, so its centre is a mean and needn't be a level. Weight in a distant band can pull a mark far out, and the centre too.", "Densities of states are of both spins, and are converged to about 5%, except beside narrow peaks and in dips. Those at the Fermi level are averaged over about 0.1 eV, so beside a steep edge they take in its tail.", "These states are calculated without spin–orbit coupling, which would split Au 5d."], "caution": "Some of these results are doubtful; see the notes after them.", "values": {"filled_shells": {"Pd 4d": {"electrons_per_atom": 9.5, "centre_eV": -2.42, "lower_mark_eV": -5.0, "upper_mark_eV": -1.1}, "Au 5d": {"electrons_per_atom": 9.8, "centre_eV": -4.35, "lower_mark_eV": -6.0, "upper_mark_eV": -2.3}}, "states_at_the_fermi_level_per_eV_per_atom": 0.25, "mean_states_per_eV_per_atom_in_ranges_from_the_fermi_level": {"−1.5 to 0 eV": 0.56, "−0.3 to 0 eV": 0.26, "0 to 0.3 eV": 0.24, "0 to 1.5 eV": 0.27}, "shares_at_the_fermi_level_percent": {"Pd 4d": 14, "Au 5d": 14, "the rest": 72}, "states_at_the_fermi_level_per_eV_per_atom_of_its_element": {"Pd 4d": 0.19, "Au 5d": 0.054}}, "structure": {"cell": {"a": 4.012, "b": 8.306, "c": 11.677}, "sites": [["Mg", "4i", 0, 0, 0.1722], ["Pd", "4g", 0, 0.2366, 0], ["Au", "2b", 0, 0.5, 0.5], ["Au", "4j", 0.5, 0, 0.3532], ["Au", "8l", 0, 0.2475, 0.3358]], "relaxed_in": "r²SCAN", "starting_structure": "a calculated one from the Alexandria database"}, "ground_state": {"method": "r²SCAN", "program": "our DFT code", "energy_above_hull_meV_per_atom": 76, "magnetic_order": "none"}, "notes_on_the_results": {"notes": ["Within 1.5 eV of the Fermi level the density of states, per eV and atom and averaged over about 0.1 eV, is highest (1.52) at the lower end of that range. Within 1.5 eV of the Fermi level it is lowest (0.24) at +0.05 eV.", "The rest of the states lies in shells that aren't named, such as most elements' outer s, or in no orbital, as between the atoms. At the Fermi level it is so large that the named shells are a poor description. Most metals' empty p shells aren't projected on, so their neighbours' counts and shares take in part of that weight."]}, "run_times": {"this_property": ["Our DFT code, r²SCAN single point with density of states (11 atoms, 10×10×10 k-mesh, 18×18×18 k-mesh for the density of states): 2.2 min on 16 vCPUs (Intel Xeon)."]}}